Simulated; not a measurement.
{"formula": "LiAg(NO3)2", "space_group": "C2/c", "property": "Bader charges", "method": {"name": "r²SCAN, with Bader's analysis of the density", "program": "our DFT code", "known_error": "In our tests on over 100 crystals, our DFT code's and VASP's mean charges of an element differed by 0.01 e in the median, and by about 0.3 e at most, in perchlorates, where our DFT code's match a calculation with all the electrons."}, "notes": ["Sites are numbered by element in the order of the structure's list, and are given only where an element's atoms differ by 0.05 e or more.", "A Bader charge is not an oxidation state: in a salt it's usually smaller, and in an alloy it also counts how the atoms share the space.", "Our own script averages the atoms' charges, and gives any maximum of the density on a bond between two like atoms of a non-metal or metalloid to those atoms.", "The remaining notes are on the crystal's structure and ground state.", "r²SCAN puts Cu's and Ag's filled d levels too high, so such a compound's gap is typically 0.8 to 1.5 eV too narrow, and can close."], "values": {"mean_charges_e": {"Li": 0.93, "Ag": 0.8, "N": 0.9, "O": -0.59}, "charges_of_unlike_sites_e": {"O1": -0.63, "O2": -0.55, "O3": -0.59}, "mean_basin_volumes_Å3": {"Li": 3.7, "Ag": 18.3, "N": 5.7, "O": 13.8}}, "structure": {"cell": {"a": 8.199, "b": 9.785, "c": 5.987, "beta": 104.67}, "sites": [["Li", "4e", 0, 0.096, 0.25], ["Ag", "4e", 0, 0.6399, 0.25], ["N", "8f", 0.2505, 0.1365, 0.7414], ["O", "8f", 0.1193, 0.0827, 0.6172], ["O", "8f", 0.1396, 0.4367, 0.1327], ["O", "8f", 0.2309, 0.2359, 0.2567]], "relaxed_in": "r²SCAN", "starting_structure": "a calculated one from the Alexandria database"}, "ground_state": {"method": "r²SCAN", "program": "our DFT code", "energy_above_hull_meV_per_atom": 35, "magnetic_order": "none"}, "run_times": {"this_property": ["Our DFT code, r²SCAN single point with Bader charges (20 atoms, 200 k-points): 11 s on 16 vCPUs (Intel Xeon)."]}}